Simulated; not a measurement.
{"formula": "Fr2TiTe3", "space_group": "Cmcm", "property": "electric field gradients and quadrupole couplings", "method": {"name": "r²SCAN+rVV10", "program": "dft", "known_error": "In our tests on 74 crystals, 83 quadrupole couplings of various elements lay typically 10% from the measured ones, and within 25% four times in five, though small ones can be far off."}, "notes": ["The gradients are for atoms at rest. Vzz is the tensor's principal value of largest size. A coupling is the size of eQVzz/h, for the isotope's tabulated quadrupole moment Q (Stone, IAEA, INDC(NDS)-0833, 2021). A site's number counts its element's sites in the structure's order.", "Spin–orbit coupling is left out, which can move the gradients at and beside Te. In our tests it moved some heavy elements' by next to nothing, and Bi's in Bi₂Se₃ by over half.", "We haven't compared a gradient at Fr with measurement, so the known error doesn't cover it.", "The remaining notes are on the crystal's structure and ground state.", "Nearly all the compounds of Fr from which the hull is built are copies of like elements' compounds, so a missing competing phase is likelier than usual.", "Without spin–orbit coupling, a narrow gap in r²SCAN+rVV10 of a compound of Sb, Te, Hg or Tl can be too wide as well as too narrow."], "caution": "Some of these results are doubtful; see the notes after them.", "values": {"sites": {"Fr": {"Vzz_1e21_V_per_m2": 12.7, "asymmetry": 0.67}, "Ti": {"Vzz_1e21_V_per_m2": -1.32, "asymmetry": 0.7, "Vzz_axis": "along a", "isotope": "49Ti", "quadrupole_coupling_size_MHz": 7.88, "highest_NQR_line_MHz": 1.6}, "Te1": {"Vzz_1e21_V_per_m2": 1.02, "asymmetry": 0.54}, "Te2": {"Vzz_1e21_V_per_m2": -11.3, "asymmetry": 0.91}}}, "structure": {"cell": {"a": 13.705, "b": 10.24, "c": 7.382}, "sites": [["Fr", "8g", 0.1507, 0.1663, 0.25], ["Ti", "4c", 0, 0.5799, 0.25], ["Te", "4c", 0, 0.8323, 0.25], ["Te", "8e", 0.3646, 0, 0]], "relaxed_in": "r²SCAN+rVV10", "starting_structure": "a guess, made by putting other elements into another crystal's structure, with its cell estimated from like compounds, by learned potentials and a fit to DFT's volumes"}, "ground_state": {"method": "r²SCAN+rVV10", "program": "dft", "energy_above_hull_meV_per_atom": 0, "magnetic_order": "none"}, "notes_on_the_results": {"notes": ["Where the asymmetry is near 1, Vzz's sign and axis say little."]}, "run_times": {"this_property": ["r²SCAN+rVV10 single point with electric field gradients (12 atoms, 105 k-points): 10 s on 16 vCPUs (AMD EPYC)."]}}